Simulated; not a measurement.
{"formula": "Ba8MgAu4", "space_group": "C2/m", "property": "Bader charges", "method": {"name": "r²SCAN, with Bader's analysis of the density", "program": "our DFT code", "known_error": "In our tests on over 100 crystals, our DFT code's and VASP's mean charges of an element differed by 0.01 e in the median, and by about 0.3 e at most, in perchlorates, where our DFT code's match a calculation with all the electrons."}, "notes": ["Sites are numbered by element in the order of the structure's list, and are given only where an element's atoms differ by 0.05 e or more.", "A Bader charge is not an oxidation state: in a salt it's usually smaller, and in an alloy it also counts how the atoms share the space.", "Our own script averages the atoms' charges, and gives any maximum of the density on a bond between two like atoms of a non-metal or metalloid to those atoms.", "Electrons between the atoms, as in an electride, count as an atom's unless the density has a maximum there.", "The values leave out spin–orbit coupling."], "values": {"mean_charges_e": {"Ba": 0.94, "Mg": -1.39, "Au": -1.53}, "charges_of_unlike_sites_e": {"Ba1": 0.85, "Ba2": 0.9, "Ba3": 1.09, "Ba4": 0.91, "Au1": -1.4, "Au2": -1.66}, "mean_basin_volumes_Å3": {"Ba": 40.2, "Mg": 69.8, "Au": 45.3}}, "structure": {"cell": {"a": 20.614, "b": 4.862, "c": 15.185, "beta": 131.21}, "sites": [["Ba", "4i", 0.0398, 0, 0.6903], ["Ba", "4i", 0.3228, 0, 0.397], ["Ba", "4i", 0.3238, 0, 0.9618], ["Ba", "4i", 0.3912, 0, 0.7368], ["Mg", "2a", 0, 0, 0], ["Au", "4i", 0.185, 0, 0.4595], ["Au", "4i", 0.3218, 0, 0.1777]], "relaxed_in": "r²SCAN", "starting_structure": "a calculated one from the Alexandria database"}, "ground_state": {"method": "r²SCAN", "program": "our DFT code", "energy_above_hull_meV_per_atom": 49, "magnetic_order": "none"}, "run_times": {"this_property": ["Our DFT code, r²SCAN single point with Bader charges (13 atoms, 160 k-points): 26 s on 16 vCPUs (AMD EPYC)."]}}